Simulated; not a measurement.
{"formula": "Y4Mg3Au", "space_group": "P4/mmm", "property": "plasma frequency and Fermi velocity", "method": {"name": "r²SCAN", "program": "The DFT code and BoltzTraP2 26.3.1", "known_error": "In our tests on 28 metals, its plasma frequencies missed the measured ones by 13% in the median and were mostly too high, most of all in the magnets Fe and FeSn, at 1.7 and 2.6 times the measured."}, "notes": ["BoltzTraP2 interpolated the bands from 255 irreducible k-points. The sums over the Fermi surface are at 300 K, without spin–orbit coupling. The plasma frequency is Drude's, unscreened. All electrons are taken to have one mean free path λ, which isn't calculated. Correlations that make electrons heavier are left out.", "These are the figures of the magnetic order that is given, and can change much with that order."], "caution": "The crystal's structure or ground state is in some doubt; see the notes after the results.", "structure": {"cell": {"a": 3.713, "c": 15.29}, "sites": [["Y", "2g", 0, 0, 0.1307], ["Y", "2g", 0, 0, 0.3894], ["Mg", "1c", 0.5, 0.5, 0], ["Mg", "2h", 0.5, 0.5, 0.2566], ["Au", "1d", 0.5, 0.5, 0.5]], "relaxed_in": "r²SCAN", "starting_structure": "a calculated one from the Alexandria database"}, "values": {"plasma_frequency_eV": 3.29, "rms_fermi_velocity_1e5_m_per_s": 4.03, "resistivity_times_mean_free_path_1e-16_ohm_m2": 19.6, "lowest_plasma_frequency_eV": 3.16, "highest_plasma_frequency_eV": 3.35, "resistivity_times_mean_free_path_along_best_axis_1e-16_ohm_m2": 19.0, "resistivity_times_mean_free_path_along_worst_axis_1e-16_ohm_m2": 21.0, "spin_polarisation_of_current_percent": -11}, "ground_state": {"method": "r²SCAN", "program": "dft", "energy_above_hull_meV_per_atom": 27, "magnetic_order": "ferromagnetic", "kind_of_order_is_decided_in_this_method": false}, "notes_on_the_results": {"notes": ["The plasma frequency is 3.35 eV in the ab plane and 3.16 along c, with a root mean square of 3.29.", "The resistivity times λ is 19.0 × 10⁻¹⁶ Ω m² in the ab plane and 21.0 along c, with a harmonic mean of 19.6.", "The mean plasma frequency is 2.20 eV for the majority spin and 2.45 eV for the minority spin, which add in squares. In these sums the two spins have 0.34 and 0.33 states per eV and atom, with root-mean-square velocities of 3.77 and 4.28 × 10⁵ m/s. With one relaxation time, the current's spin polarisation is 11%, in favour of the minority spin.", "The remaining notes are on the crystal's structure and ground state.", "The magnetic order is undecided, since a rougher run with opposed spins, which are slight within the atomic spheres, ended near or below parallel spins and wasn't followed up. DFT often gives a metal weak moments that the real one lacks, so this one's may not be real."]}, "run_times": {"this_property": ["r²SCAN single point with band energies, 5 runs (8 atoms, 400 k-points, spin-polarised): from 16 s (bands at 45 k-points) to 42 s (bands at 320 k-points) on 16 vCPUs (AMD EPYC), summing to 2.2 min.", "BoltzTraP2, band interpolation and Boltzmann transport, 3 runs (8 atoms): from 5 s (16 bands, 45 irreducible k-points) to 5 s (17 bands, 255 irreducible k-points) on 4 vCPUs (Intel Xeon), summing to 15 s.", "Together these used 36 vCPU-minutes."]}}